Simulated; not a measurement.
{"title": "Co dissolved in NiSi₂", "series": ["Co in silicides, between the sites", "Co in silicides, on a metal's site", "Co in silicides, on a non-metal's site", "Guests in NiSi₂, between the sites", "Guests in NiSi₂, on the Ni site", "Guests in NiSi₂, on the Si site"], "method": "Plane-wave PAW DFT in our DFT code, in a neutral periodic cell of the ideal crystal, of fixed size, at 0 K, with no zero-point energy or spin–orbit coupling. The learned potential PET-MAD-S 1.6 proposed starting structures, and gives none of the values. r²SCAN relaxed them with quicker settings: a 2×2×2 k-mesh, a smearing of 0.2 eV, coarser grids, larger cores for a host's late metals, and plane waves that fade out around 390 eV. r²SCAN's energies are single points at those structures, on a 5×5×5 mesh (interpolated from a coarser one) with that cutoff at 510 eV and a search for lower electronic and magnetic states, and are extrapolated from a smearing of 0.1 eV to none. PBEsol, RPBE and optB86b-vdW gave single points on the coarse mesh, with spin only where r²SCAN has moments and with those structures stretched to each one's own lattice, and take r²SCAN's correction for the mesh.", "definitions": "A solution energy is that of putting one guest atom in the crystal, and is positive where that costs energy. The guest comes from hexagonal close-packed Co, whose atoms' moments, in μB, are 1.8 in r²SCAN, 1.6 in PBEsol, 1.6 in RPBE and 1.6 in optB86b-vdW. A removed host atom goes to a reservoir at either of two limits. Each is where the host meets that pure element (face-centred cubic Ni; diamond-cubic Si) or, if that comes first, where the other element's vacancies cost nothing. Each method has its own limits, which are named as in r²SCAN. These are outer bounds, which ignore antisites, the host's other compounds and any that the guest would form. A relaxation volume is by how much the defect would swell a free crystal, from the cell's pressure. The strain energy is roughly what that swelling would take off the solution energy, and hasn't been taken off. A route's highest saddle includes the making of any vacancy, and so is its activation energy in equilibrium, along its easiest direction. Routes and sites that aren't listed aren't compared, and may be lower.", "known_errors": "These solution energies haven't been checked against measurements. Interstitials' barriers in compounds haven't been checked against measurements. In compounds, activation energies were on average 51% off the measured ones, and 9 of 10 were too high. That misses our mark for the values. In tests, a final mesh 1.6 times as dense moved 9 solution energies by 0.03 eV on average (0.9% of their size, and 0.06 eV at most). Cells of twice the size moved 15 solution energies by 0.05 eV on average (1.4% of their size, and 0.19 eV at most). VASP in our DFT code's place moved 9 solution energies by 0.01 eV on average (0.3% of their size, and 0.03 eV at most).", "doubts": ["Some of these results are doubtful; see the notes after them."], "host": {"name": "NiSi₂", "structure": "fluorite", "space_group": "Fm-3m (225)", "r²SCAN lattice constants, Å": [5.386, 5.386, 5.386], "r²SCAN bulk modulus, GPa": 161, "supercell": "192 sites, at least 15.23 Å from their images", "formation energy, eV per atom": {"r²SCAN": -0.35, "PBEsol": -0.45, "RPBE": -0.31, "optB86b-vdW": -0.33}, "r²SCAN mean Bader charges, e": {"Ni": -0.97, "Si": 0.49}, "r²SCAN chemical potentials, in eV from the pure elements'": {"Ni-rich (where Si vacancies cost nothing)": {"Ni": -0.71, "Si": -0.17}, "Si-rich": {"Ni": -1.05, "Si": 0.0}}}, "sites": {"on the Ni site": {"solution energy, eV": {"against pure Ni": {"r²SCAN": -0.62, "PBEsol": -0.72, "RPBE": -0.57, "optB86b-vdW": -0.65}, "Ni-rich (where Si vacancies cost nothing)": {"r²SCAN": -1.34, "PBEsol": -0.72, "RPBE": -0.57, "optB86b-vdW": -0.65}, "Si-rich": {"r²SCAN": -1.67, "PBEsol": -2.08, "RPBE": -1.51, "optB86b-vdW": -1.63}}, "agreement": "r²SCAN, PBEsol, RPBE and optB86b-vdW put its value against pure Ni from -0.72 to -0.57 eV, a spread of 24% of r²SCAN's value.", "in r²SCAN": {"guest's nearest atoms' distances, Å": {"Si": [2.31, 2.31, 2.31, 2.31, 2.31, 2.31, 2.31, 2.31]}, "guest's Bader charge, e": -1.01, "guest's Bader volume, Å³": 13.1, "guest's moment, μB": 0.0, "relaxation volume, Å³": -3.5, "those distances in the perfect crystal, Å": {"Si": [2.33, 2.33, 2.33, 2.33, 2.33, 2.33, 2.33, 2.33]}, "guest's distance from the site, Å": 0.0, "largest move of a host atom, Å": 0.03, "strain energy of the fixed cell, eV": 0.0, "atoms around the guest (x y z from it, Å)": "Si -1.33 -1.33 1.33; Si 1.33 -1.33 1.33; Si -1.33 1.33 1.33; Si -1.33 -1.33 -1.33; Si 1.33 1.33 1.33; Si 1.33 -1.33 -1.33; Si -1.33 1.33 -1.33; Si 1.33 1.33 -1.33"}}, "on the Si site": {"solution energy, eV": {"against pure Si": {"r²SCAN": -0.29, "PBEsol": -0.22, "RPBE": 0.01, "optB86b-vdW": -0.18}, "Ni-rich (where Si vacancies cost nothing)": {"r²SCAN": -0.46, "PBEsol": -0.9, "RPBE": -0.46, "optB86b-vdW": -0.67}, "Si-rich": {"r²SCAN": -0.29, "PBEsol": -0.22, "RPBE": 0.01, "optB86b-vdW": -0.18}}, "agreement": "r²SCAN, PBEsol, RPBE and optB86b-vdW put its value against pure Si from -0.29 to 0.01 eV, a spread of 103% of r²SCAN's value, and differ on its sign.", "in r²SCAN": {"guest's nearest atoms' distances, Å": {"Si": [2.48, 2.48, 2.48, 2.49, 2.49, 2.49], "Ni": [2.52, 2.52, 2.52, 2.52]}, "guest's Bader charge, e": -0.11, "guest's Bader volume, Å³": 12.3, "guest's moment, μB": 0.0, "relaxation volume, Å³": -8.4, "those distances in the perfect crystal, Å": {"Ni": [2.33, 2.33, 2.33, 2.33], "Si": [2.69, 2.69, 2.69, 2.69, 2.69, 2.69]}, "guest's distance from the site, Å": 0.0, "largest move of a host atom, Å": 0.21, "strain energy of the fixed cell, eV": 0.01, "atoms around the guest (x y z from it, Å)": "Si 0.00 -2.48 0.00; Si 2.48 0.01 0.00; Si 0.00 0.01 2.48; Si 0.00 0.00 -2.49; Si -2.49 0.00 0.00; Si 0.00 2.49 0.00; Ni 1.45 -1.45 1.46; Ni -1.46 -1.45 -1.46; Ni -1.46 1.46 1.45; Ni 1.45 1.46 -1.46"}}, "added, as an interstitial": {"solution energy, eV": {"r²SCAN": 0.35, "PBEsol": -0.08, "RPBE": 0.19, "optB86b-vdW": 0.15}, "agreement": "r²SCAN, PBEsol, RPBE and optB86b-vdW put it from -0.08 to 0.35 eV, a spread of 123% of r²SCAN's value, and differ on its sign.", "in r²SCAN": {"form": "The guest is on a site of Ni, 0.03 Å from its centre. An atom of Ni (4.6 Å from the guest) lies off the sites, 2.39 Å from an atom of Si.", "guest's nearest atoms' distances, Å": {"Si": [2.26, 2.29, 2.3, 2.3, 2.3, 2.32, 2.32, 2.32]}, "guest's Bader charge, e": -1.03, "guest's Bader volume, Å³": 13.0, "guest's moment, μB": 0.0, "relaxation volume, Å³": 2.9, "atoms around the guest (x y z from it, Å)": "Si -1.30 1.31 1.31; Si 1.32 -1.32 -1.32; Si -1.35 -1.32 -1.32; Si 1.32 1.35 -1.32; Si 1.32 -1.32 1.35; Si 1.32 1.35 1.35; Si -1.35 1.34 -1.32; Si -1.35 -1.32 1.34", "strain energy of the fixed cell, eV": 0.0}}}, "notes_on_the_results": {"doubts": ["The route by Ni vacancies has doubts, which its own record lists.", "The route by Si vacancies has doubts, which its own record lists."]}, "run_times": ["r²SCAN relaxation of the perfect supercell, in our DFT code (192 atoms): 103 s on 16 vCPUs (AMD EPYC).", "r²SCAN single points at the full cutoff, on the fine mesh with a search for lower electronic states, and on the coarse mesh, in our DFT code, 8 runs (192 to 193 atoms): 70 to 109 s each on one H100.", "single points in PBEsol, RPBE, optB86b-vdW, in our DFT code, 4 runs (192 to 193 atoms): 13 to 48 s each on one H100.", "relaxations of a reference crystal or molecule in each functional, in our DFT code, 8 runs (1 to 8 atoms): 6 to 29 s each on 8 vCPUs (AMD EPYC).", "a search for single sites' forms with the learned potential PET-MAD-S 1.6, which only proposes structures, 2 runs (192 atoms): 179 to 199 s each on 8 vCPUs (AMD EPYC).", "r²SCAN relaxations of one site, in our DFT code, 2 runs (192 atoms): 299 to 956 s each on 8 vCPUs (AMD EPYC 9755).", "a search for forms and paths with the learned potential PET-MAD-S 1.6, which only proposes structures (193 atoms): 8,444 s on 16 vCPUs (AMD EPYC).", "a stretch of the search for the lowest path, which is many r²SCAN relaxations and elastic bands, in our DFT code (193 atoms): 822 s on one H100."]}